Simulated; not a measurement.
{"formula": "Sn4SeBr6", "space_group": "Cm", "property": "relaxed structure and formation energy", "method": {"name": "r²SCAN+rVV10", "program": "our DFT code"}, "notes": ["The values with spin–orbit coupling rest on a further run, with no atom moved. All the others leave it out. In our tests on six compounds, our DFT code and VASP differed by 0.01 eV per atom on average in the coupling's effect on the formation energy.", "The hull is built from a list of measured and predicted phases of these elements, in the same method. Most of those were relaxed by a learned potential and then loosely by DFT, which in a few left the potential's cell as it was.", "A label such as Sn1 counts that element's sites, in the structure's order.", "Our list of phases has no other structure of this formula, so none was compared.", "The gap of a halide in r²SCAN+rVV10 is typically 25 to 35% too narrow, by our tests."], "caution": "Some of these results are doubtful; see the notes after them.", "structure": {"cell": {"a": 18.775, "b": 4.18, "c": 10.081, "beta": 121.64}, "sites": [["Sn", "2a", 0, 0, 0], ["Sn", "2a", 0.2399, 0, 0.4705], ["Sn", "2a", 0.4818, 0, 0.4848], ["Sn", "2a", 0.7391, 0, 0.9054], ["Se", "2a", 0.7293, 0, 0.6299], ["Br", "2a", 0.0494, 0, 0.3122], ["Br", "2a", 0.1036, 0, 0.7548], ["Br", "2a", 0.3711, 0, 1.0132], ["Br", "2a", 0.4239, 0, 0.6914], ["Br", "2a", 0.6221, 0, 0.0999], ["Br", "2a", 0.8589, 0, 0.3382]], "relaxed_in": "r²SCAN+rVV10", "before_relaxation": {"source": "a calculated one from the Alexandria database", "space_group": "Cm", "cell": {"a": 18.93, "b": 4.258, "c": 10.919, "beta": 120.74}, "sites": [["Sn", "2a", 0, 0, 0], ["Sn", "2a", 0.2271, 0, 0.4625], ["Sn", "2a", 0.4724, 0, 0.5006], ["Sn", "2a", 0.7274, 0, 0.8622], ["Se", "2a", 0.6958, 0, 0.5896], ["Br", "2a", 0.0369, 0, 0.276], ["Br", "2a", 0.0922, 0, 0.7417], ["Br", "2a", 0.3561, 0, 0.9696], ["Br", "2a", 0.4085, 0, 0.6794], ["Br", "2a", 0.6179, 0, 0.0783], ["Br", "2a", 0.8564, 0, 0.3489]]}}, "values": {"formation_energy_eV_per_atom": -0.732, "energy_above_hull_meV_per_atom": 36, "cohesive_energy_eV_per_atom": 3.05, "band_gap_eV": 1.96, "gap_is_direct": false, "least_direct_gap_eV": 2.03, "density_g_per_cm3": 5.09, "volume_Å3_per_atom": 30.62, "magnetic_order": "none", "formation_energy_with_spin_orbit_eV_per_atom": -0.721, "band_gap_with_spin_orbit_eV": 1.91, "least_direct_gap_with_spin_orbit_eV": 1.97, "dimensions_of_bonding": 3, "is_polar": true, "nearest_neighbours_Å": {"Sn–Se": 2.68, "Sn–Br": 2.78}, "neighbours": {"Sn1 and Sn3": "7 Br (3 at 2.78 to 2.88 and 4 at 3.24 to 3.38 Å) [more Br from 3.87 Å]", "Sn2": "2 Se at 2.71 Å and 2 Br at 2.97 and 3.06 Å [SnSe₂Br₂, all to one side, with angles of 83, 89, 101 and 167°]", "Sn4": "1 Se at 2.68 Å and 4 Br (2 at 2.98 and 2 at 3.02 Å)", "Se": "3 Sn (1 at 2.68 and 2 at 2.71 Å)", "Br1 and Br2": "4 Sn at 2.78 to 3.37 Å", "Br3": "4 Sn (2 at 2.98 and 2 at 3.25 Å)", "Br4": "4 Sn (1 at 2.81, 1 at 2.97 and 2 at 3.38 Å, the nearest two 101° apart)", "Br5 and Br6": "2 Sn at 2.87 to 2.88 Å (93 to 94° apart)"}, "lowest_mixture_of_other_formulas": [{"formula": "SnBr2", "space_group": "Pnma", "share_of_atoms": 0.818, "formation_energy_eV_per_atom": -0.832, "structure_is_from": "the Materials Project"}, {"formula": "SnSe", "space_group": "Pnma", "share_of_atoms": 0.182, "formation_energy_eV_per_atom": -0.478, "structure_is_from": "the Materials Project"}], "energy_above_that_mixture_meV_per_atom": 36}, "notes_on_the_results": {"notes": ["DFT reaches this structure both by itself and after a learned potential has taken the relaxation's first steps. No distortion of lower symmetry was looked for, except any that an order of spins or orbitals brings, so the crystal may be unstable against one.", "The crystal's relaxation moved far from the starting structure.", "Through their 7 Br, Sn1 and Sn3 each share faces with 2 Sn, an edge with 1 Sn, and corners with 9 Sn. Through its 2 Se and 2 Br, Sn2 shares corners with 10 Sn (Sn–Se/Br–Sn 101 to 129°). Through its 1 Se and 4 Br, Sn4 shares edges with 4 Sn, and corners with 6 Sn (Sn–Se/Br–Sn 129 to 159°).", "The formation energy is relative to grey Sn, trigonal Se and solid Br₂.", "No moments survive from a start with parallel spins.", "The band gap is indirect, from the zone-boundary point k = (1, 0, 0) to the zone-boundary point k = (0, 0, 0.5). The least direct gap lies at the zone-boundary point k = (0, 0, 0.5). Here k is in the reciprocal axes of the conventional cell."], "on_the_method": {"known_error": "On compounds with a large volume per atom in our tests, it missed measured formation enthalpies by 0.06 eV per atom and volumes by 1.7% on average. Its competing phases and elements may have used any of our builds. Put on one zero, their energies agreed within 0.13 meV per atom in nine of ten, but about one magnetic run in fifty ended in another state."}}, "run_times": {"relaxation_and_ground_state": ["The learned potential PET-MAD, first guess at the structure, which DFT may not use (11 atoms): 23 s on 4 vCPUs (AMD EPYC).", "Our DFT code, r²SCAN+rVV10 single point, 3 runs (11 atoms): from 10 s (24 k-points) to 30 s (36 k-points, spin-polarised) on 4 vCPUs (Intel Xeon), summing to 69 s.", "Our DFT code, r²SCAN+rVV10 relaxation, 5 runs (11 atoms): from 8 s (24 k-points, 2 steps) to 45 s (36 k-points, 17 steps) on 16 vCPUs (Intel Xeon), summing to 1.9 min.", "Our DFT code, r²SCAN+rVV10 single point with band energies (11 atoms, 36 k-points, bands at 65 k-points): 17 s on 16 vCPUs (Intel Xeon).", "Our DFT code, r²SCAN+rVV10 single point with band energies (11 atoms, 36 k-points, bands at 16 k-points): 39 s on 4 vCPUs (Intel Xeon).", "Our DFT code, r²SCAN+rVV10+SOC single point with band energies (11 atoms, 24 k-points, bands at 10 k-points): 24 s on 16 vCPUs (Intel Xeon).", "Together these used 51 vCPU-minutes."]}}